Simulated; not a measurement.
{"formula": "RbScF4", "space_group": "Cmcm", "property": "electric field gradients and quadrupole couplings", "method": {"name": "r²SCAN", "program": "dft", "known_error": "In our tests on 74 crystals, 83 quadrupole couplings of various elements lay typically 10% from the measured ones, and within 25% four times in five, though small ones can be far off."}, "notes": ["The gradients are for atoms at rest. Vzz is the tensor's principal value of largest size. A coupling is the size of eQVzz/h, for the isotope's tabulated quadrupole moment Q (Stone, IAEA, INDC(NDS)-0833, 2021). A site's number counts its element's sites in the structure's order.", "The remaining notes are on the crystal's structure and ground state.", "The gap of a halide in r²SCAN is typically 25 to 35% too narrow, by our tests."], "structure": {"cell": {"a": 4.12, "b": 16.328, "c": 6.301}, "sites": [["Rb", "4c", 0, 0.3239, 0.25], ["Sc", "4c", 0, 0.0824, 0.25], ["F", "4a", 0, 0, 0], ["F", "4c", 0, 0.5754, 0.25], ["F", "8f", 0, 0.1691, 0.0362]], "relaxed_in": "r²SCAN", "starting_structure": "a calculated one from the Alexandria database"}, "values": {"sites": {"Rb": {"Vzz_1e21_V_per_m2": 5.23, "asymmetry": 0.06, "isotope": "87Rb", "quadrupole_coupling_size_MHz": 16.9, "highest_NQR_line_MHz": 8.45}, "Sc": {"Vzz_1e21_V_per_m2": 2.46, "asymmetry": 0.55, "Vzz_axis": "along a (towards a neighbouring F)", "isotope": "45Sc", "quadrupole_coupling_size_MHz": 13.1, "highest_NQR_line_MHz": 2.71}, "F1": {"Vzz_1e21_V_per_m2": 4.97, "asymmetry": 0.13}, "F2": {"Vzz_1e21_V_per_m2": 5.65, "asymmetry": 0.0}, "F3": {"Vzz_1e21_V_per_m2": 2.39, "asymmetry": 0.49}}}, "ground_state": {"method": "r²SCAN", "program": "dft", "energy_above_hull_meV_per_atom": 19, "magnetic_order": "none"}, "notes_on_the_results": {"notes": ["The remaining notes are on the crystal's structure and ground state.", "Another structure of this formula, one from the Materials Project in space group Cmcm too but with its atoms arranged differently, lies 11 meV per atom below the crystal."]}, "run_times": {"this_property": ["r²SCAN single point with electric field gradients (12 atoms, 162 k-points): 17 s on 4 vCPUs (Intel Xeon)."]}}